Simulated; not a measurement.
{"step": "N–H + H′₂ → N–H′ + HH′", "site": "a dangling bond on N, backed by three Ga", "place": "1.0 Å into the GaN from interface 2, the N face, (000-1), of GaN under Al₂SiO₅", "stack": "Al₂SiO₅ on GaN(0001)", "series": ["the step X–H + H′₂ → X–H′ + HH′ (X is the site's own atom), at the dangling bonds in a stack of Al₂SiO₅ on GaN(0001)"], "model": "The clean cell has 275 atoms and is 11.5 × 11.5 Å in the plane. It repeats 13 Å of GaN and 11 Å of amorphous Al₂SiO₅, with no vacuum. The cell is a periodic stack of 13 Å of GaN(0001), at its own r²SCAN lattice in the plane, and 11 Å of amorphous Al₂SiO₅, of about 2.8 g/cm³. The channel's two faces have 14 Ga–O, 7 N–Al, 5 N–Si, 3 N–H and 1 Ga–H bonds. The film has just enough oxygen to close every shell. The learned potentials NEP89 and PET-MAD melted the film and cooled it over about 110 ps, with restraints that kept the faces' chosen bonds, the layers and a small dipole, and kept it from crystallising. It was chosen from several such quenches for a clean gap and a weak field in the channel, in r²SCAN. r²SCAN made and undid 12 defects in it, to let it settle, and relaxed its atoms and its period. A real interface has many local structures, and this is only one model.", "method": "Plane-wave PAW DFT in our DFT code, with waves that fade out about a cutoff of 510 eV and end at 561, the one k-point (¼, ¼, ¼) and 0.01 eV of Gaussian smearing. A model of springs sketched routes for this step, with its possible partners and the sides from which they meet. PET-MAD and another learned potential followed those, and proposed 1 route. The meta-GGA r²SCAN took a single point at each one's top, and relaxed the ends of each, with all atoms free in a fixed lattice. It ran a climbing-image nudged elastic band of five inner images on 1 of them. The screened hybrid HSE06 then relaxed that route's ends and band again. The values in the double range-separated hybrid HISS are single points on HSE06's structures. The values in r²SCAN+rVV10 and the GGA RPBE are single points on r²SCAN's structures. The periodic images of each stage's fitted dipole are removed by this study's own model of layered dielectrics. Every functional's start, top and end were solved with a search for lower electronic states. This is one step at one site of one model, and another mechanism can be lower. The energies have no vibrations, tunnelling or temperature.", "known_errors": "Against 10 measured activation energies of H₂'s reaction with dangling bonds and of the H's loss, with zero-point terms, HSE06 was 0.35 eV off on average (16% of their size). That missed our marks, but beat predicting no change between like cases. The others' mean misses were: HISS 0.36 eV (17%), r²SCAN 0.39 eV (18%). At the Si and Ge of a channel, its barriers counted from H₂ in the gas were on average 0.33 eV too low (21%), and its energies to free an H atom 0.48 eV too high (18%). Some of the measured barriers count from H₂ dissolved in the oxide, which could move that first error by 0.1 eV (6%) either way. Those are all in Si, SiGe, SiC or SiO₂, and no other material's, passivant's or step's energy was checked. In 162 cases drawn at random, a wider search from another seed found a top over 0.1 eV lower in r²SCAN for 11, by up to 1.05 eV (65% of its barrier). In 124 cases, VASP's r²SCAN barrier on the same structures differed by 0.01 eV on average (0.9%).", "conventions": "The reaction energy is the end's less the start's. Each is this route's own local minimum, with the reactants or the products side by side, and their lowest form can lie well under it. Atoms keep their numbers in the clean stack, but for added ones and the site's own H, which follow those, and z runs across the layers. Each near atom is given in one periodic image, so a bond may cross the cell's edge. An IAO charge is an atom's charge in our DFT code's intrinsic atomic orbitals.", "bonds_in_HSE06": {"broken": ["N2–H276", "H277–H278"], "formed": ["N2–H277", "H276–H278"]}, "barrier_eV": {"HSE06": 2.18, "HISS": 2.38, "r²SCAN": 2.15, "r²SCAN+rVV10": 2.14, "RPBE": 2.09}, "reverse_barrier_eV": {"HSE06": 2.18, "HISS": 2.38, "r²SCAN": 2.15, "r²SCAN+rVV10": 2.14, "RPBE": 2.09}, "reaction_energy_eV": {"HSE06": 0.0, "HISS": 0.0, "r²SCAN": 0.0, "r²SCAN+rVV10": 0.0, "RPBE": 0.0}, "eV over the neutral passivated site alone and H₂ in the gas": {"start": {"HSE06": 0.2, "HISS": 0.14, "r²SCAN": 0.14, "r²SCAN+rVV10": 0.02, "RPBE": 0.51}, "top": {"HSE06": 2.39, "HISS": 2.52, "r²SCAN": 2.29, "r²SCAN+rVV10": 2.17, "RPBE": 2.6}, "end": {"HSE06": 0.2, "HISS": 0.14, "r²SCAN": 0.14, "r²SCAN+rVV10": 0.02, "RPBE": 0.51}}, "agreement_of_the_functionals": {"spread_of_the_barrier": "0.29 eV, or 13% of HSE06's barrier", "all_give_the_reaction_energy_one_sign": true}, "paths": {"HSE06": {"distance_along_it_angstrom": [0.0, 1.13, 2.64, 4.24, 6.16, 7.92, 9.53], "uncorrected_energy_eV": [0.0, 0.05, 0.01, 2.18, 1.75, 1.65, 0.0], "lengths_angstrom": {"N2–H276": [1.02, 1.02, 1.02, 1.46, 2.83, 3.08, 3.48], "N2–H277": [3.48, 3.85, 3.31, 2.63, 3.33, 1.66, 1.02], "H276–H278": [2.64, 3.19, 2.22, 0.91, 0.75, 0.74, 0.74], "H277–H278": [0.74, 0.74, 0.74, 1.15, 1.7, 2.43, 2.65]}}, "r²SCAN": {"distance_along_it_angstrom": [0.0, 1.11, 2.75, 3.98, 5.9, 7.88, 9.47], "uncorrected_energy_eV": [0.0, 0.02, 0.06, 2.15, 1.76, 1.58, 0.0], "lengths_angstrom": {"N2–H276": [1.02, 1.02, 1.02, 1.5, 2.84, 2.87, 3.48], "N2–H277": [3.47, 3.73, 3.03, 2.66, 3.42, 1.4, 1.02], "H276–H278": [2.64, 2.96, 1.94, 0.9, 0.75, 0.74, 0.74], "H277–H278": [0.74, 0.74, 0.74, 1.16, 1.76, 2.55, 2.65]}}}, "hydrogen's_vibrations_in_r²SCAN": {"moving_atoms_with_all_others_held": ["H276", "H277", "H278"], "harmonic_modes_per_cm": {"start": [120, 311, 405, 424, 514, 925, 967, 3314, 4385], "top": ["915i", 468, 932, 1140, 1264, 1374, 1440, 1593, 2414], "end": [123, 314, 409, 430, 515, 925, 968, 3313, 4381]}, "zero_point_energy_to_add_eV": {"barrier": {"H": -0.046, "D": -0.032}, "reverse_barrier": {"H": -0.047, "D": -0.033}, "reaction_energy": {"H": 0.001, "D": 0.001}}}, "rates": {"about": "Estimates as (kT/h) exp(−barrier/kT), with any zero-point term above, and with no entropy or tunnelling. They are for atoms that already lie as at that end, so the supply of a reactant isn't in them. A barrier under 0.15 eV has none, nor has a path with no top between its ends, or an end that is held or that lies over a dip. The isotope ratio is from the harmonic partition functions of the modes above. An error of 0.1 eV is a factor of 18 at 125 °C, and of 6 at 400 °C.", "forward at 125 °C": {"log10_per_second": {"HSE06": -14.1, "HISS": -16.6, "r²SCAN": -13.7, "r²SCAN+rVV10": -13.6, "RPBE": -13.0}, "spread_in_decades": 3.6, "rate_over_that_with_D_for_every_moving_H": 3.2}, "forward at 400 °C": {"log10_per_second": {"HSE06": -2.8, "HISS": -4.3, "r²SCAN": -2.6, "r²SCAN+rVV10": -2.5, "RPBE": -2.2}, "spread_in_decades": 2.1, "rate_over_that_with_D_for_every_moving_H": 2.6}, "reverse at 125 °C": {"log10_per_second": {"HSE06": -14.1, "HISS": -16.6, "r²SCAN": -13.7, "r²SCAN+rVV10": -13.6, "RPBE": -12.9}, "spread_in_decades": 3.7, "rate_over_that_with_D_for_every_moving_H": 3.2}, "reverse at 400 °C": {"log10_per_second": {"HSE06": -2.8, "HISS": -4.3, "r²SCAN": -2.6, "r²SCAN+rVV10": -2.5, "RPBE": -2.1}, "spread_in_decades": 2.2, "rate_over_that_with_D_for_every_moving_H": 2.6}}, "electrons_in_HSE06": {"gap of GaN, eV": 3.21, "start": {"iao_charges": {"H276": 0.31, "H277": 0.0, "H278": 0.01, "N2": -0.82}}, "top": {"iao_charges": {"H276": 0.17, "H277": 0.32, "H278": -0.16, "N2": -0.88}, "localised orbitals over the valence edge of GaN": [{"eV": 0.22, "spin": "both", "filling": 1.0, "largest_shares": {"N2": 0.36, "H278": 0.18, "H276": 0.07}}]}, "end": {"iao_charges": {"H276": 0.0, "H277": 0.31, "H278": 0.01, "N2": -0.82}}}, "ends_in_HSE06": {"start": [{"atom": "H276", "bonds_angstrom": {"N2": 1.02}}, {"atom": "H277", "bonds_angstrom": {"H278": 0.744}}, {"atom": "H278", "bonds_angstrom": {"H277": 0.744}}, {"atom": "N2", "bonds_angstrom": {"H276": 1.02, "Ga20": 1.944, "Ga23": 1.955, "Ga17": 1.963}, "bond_angles_degrees": [105.7, 107.0, 107.8, 111.3, 111.6, 113.1]}], "end": [{"atom": "H276", "bonds_angstrom": {"H278": 0.744}}, {"atom": "H277", "bonds_angstrom": {"N2": 1.02}}, {"atom": "H278", "bonds_angstrom": {"H276": 0.744}}, {"atom": "N2", "bonds_angstrom": {"H277": 1.02, "Ga20": 1.944, "Ga23": 1.955, "Ga17": 1.963}, "bond_angles_degrees": [105.7, 106.9, 107.9, 111.3, 111.6, 113.1]}]}, "near_atoms_in_HSE06_angstrom": {"start": {"H278": [-0.29, 0.66, -1.15], "H276": [-0.16, -0.05, 1.4], "H277": [-0.8, 0.14, -0.98], "O257": [0.45, 2.38, 0.27], "N2": [-0.1, -0.04, 2.42], "O186": [1.6, -1.86, -0.1], "O259": [-2.49, -0.79, 0.17], "O204": [-0.83, -2.82, 0.21], "Al229": [-1.14, 2.83, 0.65], "O202": [0.49, -1.11, -3.0], "Si221": [-2.24, -2.29, 0.67], "Ga20": [1.7, 0.53, 2.87], "O274": [2.02, 2.42, -1.51], "Al194": [-3.36, 0.6, 0.61], "Ga23": [-0.42, -1.88, 2.98], "O237": [-2.76, 2.17, 0.17], "Ga17": [-1.44, 1.22, 3.09], "N3": [-0.99, 3.0, 2.5], "N5": [-2.25, -2.3, 2.44], "Al234": [-1.08, -1.25, -3.81], "O263": [-1.48, 0.57, -3.89], "N35": [1.71, 0.48, 4.86], "N38": [-0.48, -1.82, 4.94], "N32": [-1.39, 1.22, 5.01]}, "top, those over 0.1 Å from the start": {"H278": [0.0, 0.0, 0.0], "H276": [-0.06, -0.02, 0.91], "H277": [0.23, 1.13, 0.03], "O257": [0.37, 2.19, 0.2]}, "end, those over 0.1 Å from the start": {"H276": [-0.81, 0.14, -0.99], "H277": [-0.16, -0.05, 1.4]}}, "run_times": ["r²SCAN relaxation in our DFT code (275 atoms): 123 s on 16 vCPUs (AMD EPYC).", "r²SCAN single point with a search for lower states in our DFT code, 4 runs (275 to 277 atoms): 134 to 946 s each on 16 vCPUs (AMD EPYC, Intel Xeon).", "sketches of the reaction's routes from a model of springs: 3 s on 2 vCPUs (AMD EPYC).", "searches for saddles and their ends with a learned potential, and not DFT (277 atoms): 52 s on one shared H100.", "search of the reaction's routes with the learned potential PET-MAD (277 atoms): 1,063 s on 16 vCPUs (AMD EPYC).", "r²SCAN single point in our DFT code (277 atoms): 92 s on 16 vCPUs (Intel Xeon).", "r²SCAN relaxation of a reaction's end in our DFT code, 2 runs (277 atoms): 279 to 355 s each on 16 vCPUs (Intel Xeon).", "r²SCAN elastic band in our DFT code (277 atoms): 3,784 s on 16 vCPUs (Intel Xeon).", "HSE06 relaxation in our DFT code (275 atoms): 426 s on 16 vCPUs (AMD EPYC).", "HSE06 single point with a search for lower states in our DFT code (275 atoms): 43 s on one H200.", "HSE06 relaxation of a reaction's end in our DFT code, 2 runs (277 atoms): 358 to 365 s each on 16 vCPUs (AMD EPYC, Intel Xeon).", "HSE06 elastic band in our DFT code (277 atoms): 5,273 s on 32 vCPUs (AMD EPYC 9755).", "HSE06 single point with a search for lower states in our DFT code, 3 runs (277 atoms): 743 to 2,289 s each on 32 vCPUs (AMD EPYC, Intel Xeon).", "HISS single point with a search for lower states in our DFT code, 3 runs (277 atoms): 862 to 1,868 s each on 32 vCPUs (AMD EPYC, Intel Xeon).", "HISS single point with a search for lower states in our DFT code (275 atoms): 75 s on one H100.", "RPBE single point with a search for lower states in our DFT code, 4 runs (275 to 277 atoms): 117 to 381 s each on 16 vCPUs (AMD EPYC, Intel Xeon).", "r²SCAN+rVV10 single point with a search for lower states in our DFT code, 4 runs (275 to 277 atoms): 169 to 281 s each on 16 vCPUs (AMD EPYC, Intel Xeon).", "r²SCAN displacements of hydrogen in our DFT code, 3 runs (277 atoms): 484 to 845 s each on 16 vCPUs (AMD EPYC, AMD EPYC 9755, Intel Xeon 6975P-C)."]}